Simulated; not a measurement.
{"formula": "La2RhSn2", "space_group": "C2/m", "property": "electric field gradients and quadrupole couplings", "method": {"name": "r²SCAN", "program": "dft", "known_error": "In our tests on 74 crystals, 83 quadrupole couplings of various elements lay typically 10% from the measured ones, and within 25% four times in five, though small ones can be far off."}, "notes": ["The gradients are for atoms at rest. Vzz is the tensor's principal value of largest size. A coupling is the size of eQVzz/h, for the isotope's tabulated quadrupole moment Q (Stone, IAEA, INDC(NDS)-0833, 2021). A site's number counts its element's sites in the structure's order.", "Spin–orbit coupling is left out, which can move the gradients at and beside Sn. In our tests it moved some heavy elements' by next to nothing, and Bi's in Bi₂Se₃ by over half."], "caution": "Some of these results are doubtful; see the notes after them.", "values": {"sites": {"La1": {"Vzz_1e21_V_per_m2": 6.63, "asymmetry": 0.68, "Vzz_axis": "at 84° to its shortest bond (to Rh)", "isotope": "139La", "quadrupole_coupling_size_MHz": 33.0, "highest_NQR_line_MHz": 6.73}, "La2": {"Vzz_1e21_V_per_m2": 4.82, "asymmetry": 0.59, "Vzz_axis": "along b", "isotope": "139La", "quadrupole_coupling_size_MHz": 24.0, "highest_NQR_line_MHz": 4.96}, "Rh": {"Vzz_1e21_V_per_m2": 11.7, "asymmetry": 0.77}, "Sn1": {"Vzz_1e21_V_per_m2": 6.95, "asymmetry": 0.88}, "Sn2": {"Vzz_1e21_V_per_m2": 15.4, "asymmetry": 0.87}}}, "structure": {"cell": {"a": 12.022, "b": 4.274, "c": 12.526, "beta": 118.37}, "sites": [["La", "4i", 0.0727, 0, 0.3556], ["La", "4i", 0.2029, 0, 0.1174], ["Rh", "4i", 0.2764, 0, 0.7065], ["Sn", "4i", 0.3723, 0, 0.4084], ["Sn", "4i", 0.4825, 0, 0.1116]], "relaxed_in": "r²SCAN", "starting_structure": "a calculated one from the Alexandria database"}, "ground_state": {"method": "r²SCAN", "program": "dft", "energy_above_hull_meV_per_atom": 46, "magnetic_order": "none"}, "notes_on_the_results": {"notes": ["At Rh, Sn1 and Sn2, a coarser mesh of k-points may change the gradient by up to a quarter, or by 0.04 × 10²¹ V/m² where it is small.", "Where the asymmetry is near 1, Vzz's sign and axis say little."]}, "run_times": {"this_property": ["r²SCAN single point with electric field gradients, 2 runs (10 atoms): 23 s (675 k-points) and 49 s (1,600 k-points) on 16 vCPUs (AMD EPYC)."]}}